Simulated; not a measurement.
{"formula": "La3YO6", "space_group": "R-3", "property": "relaxed structure and formation energy", "method": {"name": "r²SCAN", "program": "dft", "known_error": "On oxides and halides in our tests, it missed measured formation enthalpies by 0.07 eV per atom and volumes by 1% on average. Its competing phases and elements may have used one too. Put on one zero, their energies agreed within 0.13 meV per atom in nine of ten, but about one magnetic run in fifty ended in another state."}, "notes": ["A learned potential took the relaxation's first steps, and DFT finished it. No distortion of lower symmetry was looked for, except any that an order of spins or orbitals brings, so the crystal may be unstable against one.", "The hull is built from a list of measured and predicted phases of these elements, in the same method. Most of those were relaxed by a learned potential and then loosely by DFT, which in a few left the potential's cell as it was.", "In our tests the cohesive energies of 22 transition metals missed by 0.4 eV per atom on average, and a compound carries its elements' errors in proportion.", "A label such as Y1 counts that element's sites, in the structure's order.", "The formation energy is relative to double hcp La, hcp Y (ferromagnetic in r²SCAN, unlike the real metal; the moments lower that metal by about 40 meV per Y atom) and O₂ molecules.", "The gap in r²SCAN is typically 20 to 30% too narrow, by our tests."], "caution": "Some of these results are doubtful; see the notes after them.", "structure": {"cell": {"a": 10.145, "c": 11.787}, "sites": [["La", "18f", 0.0384, 0.2661, 0.2089], ["Y", "3a", 0, 0, 0], ["Y", "3b", 0, 0, 0.5], ["O", "18f", 0.0274, 0.1845, 0.8776], ["O", "18f", 0.0303, 0.2121, 0.4056]], "relaxed_in": "r²SCAN", "before_relaxation": {"source": "a calculated one from the Alexandria database", "space_group": "R-3", "cell": {"a": 10.172, "c": 11.863}, "sites": [["La", "18f", 0.0384, 0.2659, 0.2096], ["Y", "3a", 0, 0, 0], ["Y", "3b", 0, 0, 0.5], ["O", "18f", 0.0273, 0.185, 0.8767], ["O", "18f", 0.0312, 0.2134, 0.4054]]}}, "values": {"formation_energy_eV_per_atom": -3.726, "energy_above_hull_meV_per_atom": 4, "cohesive_energy_eV_per_atom": 7.02, "band_gap_eV": 4.32, "gap_is_direct": true, "least_direct_gap_eV": 4.32, "density_g_per_cm3": 5.71, "volume_Å3_per_atom": 17.51, "magnetic_order": "none", "dimensions_of_bonding": 3, "is_polar": false, "nearest_neighbours_Å": {"Y–O": 2.27, "La–O": 2.37}, "neighbours": {"La": "6 O at 2.37 to 2.52 Å", "Y1": "6 O at 2.27 Å [YO₆ octahedron, angles 84 to 96°]", "Y2": "6 O at 2.30 Å [YO₆ octahedron, angles 81 to 99°]", "O1": "1 Y at 2.27 Å and 3 La (1 at 2.40, 1 at 2.46 and 1 at 2.47 Å)", "O2": "1 Y at 2.30 Å and 3 La (1 at 2.37, 1 at 2.47 and 1 at 2.52 Å)"}, "shortest_distances_of_other_pairs_Å": {"La–Y": 3.53, "La–La": 3.7}, "lowest_mixture_of_other_formulas": [{"formula": "La2O3", "space_group": "P-3m1", "share_of_atoms": 0.75, "formation_energy_eV_per_atom": -3.683, "structure_is_from": "the Materials Project"}, {"formula": "Y2O3", "space_group": "Ia-3", "share_of_atoms": 0.25, "formation_energy_eV_per_atom": -3.871, "structure_is_from": "the Materials Project"}], "energy_above_that_mixture_meV_per_atom": 4}, "notes_on_the_results": {"notes": ["Through its 6 O, La shares edges with 4 La and 2 Y, and corners with 4 La (La–O–La 121 to 125°) and 2 Y. Through its 6 O, each Y shares edges with 6 La, and corners with 6 La.", "Learned potentials relaxed some other structures of this formula and put them higher, and DFT didn't calculate them, so one may still be lower. The nearest is in space group Cmc2_1, and is estimated to lie about 55 meV per atom higher.", "The relaxed crystal is itself among the listed phases, one built by analogy.", "No moments survive from a start with parallel spins.", "The band gap is direct, at Γ."]}, "run_times": {"relaxation_and_ground_state": ["The learned potential PET-MAD, first guess at the structure, which DFT may not use (20 atoms): 13 s on 4 vCPUs (AMD EPYC).", "r²SCAN single point, 2 runs (20 atoms): 14 s (32 k-points, spin-polarised) and 17 s (112 k-points) on 4 vCPUs (Intel Xeon 6975P-C).", "r²SCAN relaxation (20 atoms, 32 k-points, 4 steps): 10 s on 4 vCPUs (AMD EPYC 9R45).", "r²SCAN single point with band energies (20 atoms, 32 k-points, bands at 32 k-points): 9 s on 16 vCPUs (Intel Xeon).", "r²SCAN single point with band energies (20 atoms, 32 k-points, bands at 18 k-points): 16 s on 4 vCPUs (Intel Xeon 6975P-C).", "Together these used 7.1 vCPU-minutes."]}}